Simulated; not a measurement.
{"title": "A matched pair for the selective deposition of Ru: Ru(tmm)(CO)₃, with OctPO₃H₂ as the inhibitor, on Cu(111) and on SiOCH", "precursor": "Ru(tmm)(CO)₃ [tricarbonyl(trimethylenemethane)ruthenium]", "inhibitor": "OctPO₃H₂ [octylphosphonic acid]", "co-reactant": "H₂ [hydrogen]", "series": ["Selective deposition: Ru(tmm)(CO)₃ [tricarbonyl(trimethylenemethane)ruthenium], after each inhibitor, on two surfaces. The first is bare Cu(111), and the second is methylated amorphous SiO₂ (a model of SiOCH), with 2.8 Si–CH₃ and 1.4 OH per nm²"], "method": "Plane-wave PAW DFT, on periodic slabs. Learned potentials quenched any glass and proposed the poses and paths, and r²SCAN+rVV10 refined the lowest, so it gives the structures, bond lengths and charges. The other functionals' energies are single points on those structures, with hybrids only where the slab has a gap. A lower pose or path may exist, and only a few sorts of first reaction were searched. On a layer those were up to three sorts at what is left of the surface, and one attack on the inhibitor.", "known_errors": "Such calculations failed our test of whether they predict a measured selectivity. A kinetic rule, which we fixed beforehand, turned their energies into a call of growth on one surface, on the other, or with no selectivity. It was right for 22 of 50 published cases (44%), where always saying “no selectivity” is right for 25. Of the 25 selective cases it got 6 and had 3 backwards, and it called 9 of the other 25 selective. Where all the functionals agreed it was right for 19 of 38. On 24 further cases it got 11, as does that same guess. This tests the slabs, the energies and that rule together, and says nothing of any one energy's accuracy. The simpler comparisons of rates that are given here weren't tested themselves, and neither they nor the methods' agreement should be read as a forecast of whether or where a film grows. Each surface is one small, ideal patch, which is taken to stay as it is. A rate is that of the most reactive site that was found, however scarce, so a face with few such sites can seem as reactive as one with many. Steps, grain boundaries, dirt, later reactions, the precursor's decomposition in the gas and the growth of nuclei are left out, so a ratio of first steps' rates isn't a film's selectivity. This method's transition states missed our check against measurements: r²SCAN+rVV10 put 18 of 19, mostly of small molecules on silicon and metals, lower against the gas than experiments do, and was off by 0.38 eV on average (76% of their mean size, or 3.7 decades in a rate at 250 °C), and rev-vdW-DF2 by 0.30 eV (59%). A second check judged r²SCAN+rVV10's mean errors by pass marks that we fixed beforehand. Its measurements are mostly of small molecules, and its desorptions mostly of weakly bound ones, near 200 K. The 55 free-energy barriers to desorption from metals were 22% off, mostly too high, which passes, but is no better than guessing one value for all (rev-vdW-DF2 was 30% off, mostly too low, and misses). Without Au and Ag r²SCAN+rVV10's error is 32%, which would miss. The 31 on bare oxides and graphite were 18% off, which passes (rev-vdW-DF2 was 29% off, and misses). The 20 prefactors of desorption were 1.5 decades off, mostly too high, which only just passes, but is no better than guessing one value for all. The 16 free-energy barriers to a first reaction on metals were 26% off, mostly too low, which misses (rev-vdW-DF2 was 26% off, mostly too low, and misses). The 14 free-energy barriers to a layer's decomposition on metals were 51% off, mostly too high, which misses, and is no better than guessing one value for all (rev-vdW-DF2 was 50% off, and misses). The worst was four times too high, in a perfect layer that left its fragments no free site, and 3 more layers gave no value. The 10 chances that a precursor reacts at a collision were 4.2 decades off, too high in 8, which misses, and is no better than guessing one value for all (rev-vdW-DF2 was 4.0 decades off, too high in 8, and misses). About half of those references are our estimates from the dose that saturates a face, whereas the calculation is for its best site. The 12 chances that H₂ or CH₄ reacts at a collision with a metal were 1.6 decades off, too high in 12, which passes (rev-vdW-DF2 was 1.0 decades off, too high in 10, and passes). The 43 full layers' densities were 27% off, which misses. On metals the outcome was right for 42 of 43 molecules that react on heating, and 18 of 27 that leave whole, which misses. Another 5 of its slowest cases hadn't ended. No rate was checked for a precursor of Mo, Ru or Hf, on a native oxide, or for any precursor on a layer. The SiOCH slab may not be in its lowest form. ", "definitions": "Energies are electronic ones, in eV, with no zero-point term. A binding energy, a top and a reaction energy count from the surface and the molecule apart, and are negative where they lie lower. A reaction's top is its highest saddle, or what stands in for one, and its products may lie higher still. Its barrier is that top above the whole molecule's bound state, as it's given. No barrier was searched between that state and the gas or a path's start, so the desorption barrier is taken as the binding's size. A reaction's values are those of the site where its path was followed, and its product may lie lower at another. A table of the fastest reaction's rates takes each method's own fastest at each temperature. But on a layer each reaction's way in from the gas was followed too, and gives the top where it's the harder step. A layer's loss counts from the intact layer, with any co-reactant apart. It's that of one of the better-held molecules, so a weaker one may go sooner, and the last ones later. A method that has no value for it is given r²SCAN+rVV10's in the fates. Those and the uptakes are a freshly dosed layer's, before any co-reactant. A star marks what is bound to the surface, and ·H a molecule or ligand that has taken up a hydrogen.", "rates": {"about": "Rates are by transition-state theory, from each named method's energies on r²SCAN+rVV10's structures, with a value for each temperature. The spread is the range of the methods' logarithms. rev-vdW-DF2 and optB88-vdW are close kin, so their agreement shows little. Gases are ideal, with their translation, rigid rotation, symmetry number and spin. Calculated vibrations are r²SCAN+rVV10's harmonic ones, of the whole molecule and of the surface's light atoms that it engages. A small imaginary one counts as real, and any under 50 cm⁻¹ is raised to that. Estimated vibrations come from a rule of ours, which turns a gas's rigid motions into soft vibrations and is fitted to calculated ones, so their prefactors are only typical ones. On 919 calculated states, most of them outside that fit, it misses the free energy's thermal part by 12% on average (about 13-fold in a rate at 280 °C), and by far more with bulky ligands, so it's shifted to match a like calculated state where there is one. For a bulky precursor that is bonded or reacting on an insulator's layer, that shift instead comes from fits of ours to how tightly its structure is held, made on about 4,000 calculated states. With each face left out in turn, they miss those states' thermal part by 5% on average (about threefold in a rate at 250 °C). They're less sure in the most crowded states, and at a top that is no saddle. On a conductor's layer the same fits are used, and are less sure, since they were made on insulators. They're corrected there by half of their mean miss on the clean face, for that precursor or else for others. Every site is taken to cover 0.2 nm², to match the calculated one, to ignore its neighbours and to trap each molecule that strikes it while it's empty. Desorption follows from that by detailed balance. “At once” marks a constant over kT/h, about 10¹³ s⁻¹, where this theory fails and no spread is given. A reaction's rate is how fast an unreacted site is converted for good, if that were its only reaction. A product can fall back until its by-product leaves, or until a further step uses it up, which is assumed to take a second. Only the time that a site spends unreacted is counted, unless a reaction's note says otherwise, so a rate can exceed that step's. A layer's group that leaves as a molecule counts as lost only once it's in the gas. An H atom that splits off an arriving molecule on a metal is assumed not to return. The rate includes the wait for a molecule, so it can't exceed the collisions, and methods that all reach that limit may still differ on the barrier. Tunnelling, other conformers and a weakly bound molecule's free gliding are left out, so the spread isn't the whole error. These are single steps on an ideal face, and not rates of growth.", "celsius": [150, 250, 350], "pressures_Pa": {"precursor": 10, "inhibitor": 100, "co-reactant": 100}}, "surfaces": {"Cu(111)": {"is": "bare Cu(111)", "work_function_eV": {"r²SCAN+rVV10": 4.93}}, "SiOCH": {"is": "methylated amorphous SiO₂ (a model of SiOCH), with 2.8 Si–CH₃ and 1.4 OH per nm²", "note": "This is one patch of 1.5 nm² of one glass, whose sites differ from each other and from other patches'. It has strained small rings, and hollows about 5 Å deep. Its methyls are all on top, where a real low-k film also has them inside, and often pores.", "slab's_band_edges_from_the_vacuum_eV": {"r²SCAN+rVV10": {"highest_filled": -7.73, "lowest_empty": -1.43}, "HSE06-D3(BJ)": {"highest_filled": -8.57, "lowest_empty": -1.24}}}}, "precursor_on_the_clean_surfaces": {"Cu(111)": {"cell": "0.88 nm², 64 atoms before the gas, 4×4 k-points and 540 eV", "doubts": ["Some of these results are doubtful; see the notes after them."], "whole_molecule": {"held_by": "3 bonds between its C and the face's Cu and 3 bonds between its Ru and the face's Cu", "shortest_distances_Å": {"its C to the face's Cu": 1.97, "its Ru to the face's Cu": 2.8}, "its_most_stretched_bond": "Ru–C, by 7%", "bader_charge_of_the_bound_molecule_e": -0.49, "binding_energy_eV": {"r²SCAN+rVV10": -0.74, "rev-vdW-DF2": -0.19, "optB88-vdW": -0.2, "spread": "0.55 eV (74%)"}, "vibrations": "calculated", "desorption": {"log10_prefactor_per_second_at_250_C": 18.4, "log10_rate_constant_per_second": {"r²SCAN+rVV10": [10.4, 11.9, 12.9], "rev-vdW-DF2": ["at once", "at once", "at once"], "optB88-vdW": ["at once", "at once", "at once"]}}}, "fastest_reaction_by_r²SCAN+rVV10_at_250_C": {"equation": "Ru(tmm)(CO)₃ → Ru(tmm)(CO)₂* + CO*", "doubts": ["Its top is the highest structure on the lowest way through all that DFT's search calculated, and may be no true saddle.", "Some of these results are doubtful; see the notes after them."], "sort": "scission of its Ru–CO bond", "lengths_at_its_top_Å": {"Ru–C, parting": 2.1}, "bader_charge_of_the_gas's_atoms_at_its_end_e": -0.65, "reaction_energy_eV": {"r²SCAN+rVV10": -1.67, "rev-vdW-DF2": -1.08, "optB88-vdW": -1.12, "spread": "0.59 eV (35%)"}, "vibrations": "calculated", "log10_prefactor_per_second_at_250_C": 13.4, "notes_on_the_results": {"doubts": ["An approximate top stands in for its transition state, so its rate is rough. By r²SCAN+rVV10 at 250 °C its product mostly falls back, so its rate rests on the assumed further step, and would be higher if that is quicker, as when its parts move apart on the metal or one of them desorbs."]}}, "other_reactions": [{"equation": "Ru(tmm)(CO)₃ → Ru(CO)₃* + tmm*", "doubts": ["Some of these results are doubtful; see the notes after them."], "r²SCAN+rVV10": {"reaction_energy_eV": -1.66}, "notes_on_the_results": {"doubts": ["At 250 °C its product mostly falls back.", "One of its bonds parts where no saddle was located, so its saddle is that of another stage.", "Its saddle is very loose, or another motion's.", "On its path the molecule comes near its periodic image, so the values include that contact."]}}, {"equation": "Ru(tmm)(CO)₃ → C₇H₅O₃Ru* + H*, by C–H scission", "r²SCAN+rVV10": {"reaction_energy_eV": -0.54}}], "notes_on_the_results": {"doubts": ["It isn't taken as the bound molecule, as a reaction's path opens such a bond on its way. That can be easy, and a molecule that settles in that pose is held more firmly, and may face higher barriers, than is given."]}}, "SiOCH": {"cell": "1.45 nm², 109 atoms before the gas, 1×1 k-points and 540 eV", "whole_molecule": {"held_by": "1 hydrogen bond between its O and the face's H", "shortest_distances_Å": {"its O to the face's H": 2.1}, "bader_charge_of_the_bound_molecule_e": 0.0, "binding_energy_eV": {"r²SCAN+rVV10": -0.62, "rev-vdW-DF2": -0.55, "optB88-vdW": -0.78, "HSE06-D3(BJ)": -0.7, "ωB97M-V": -0.64, "spread": "0.23 eV (37%)"}, "vibrations": "calculated", "desorption": {"log10_prefactor_per_second_at_250_C": 17.4, "log10_rate_constant_per_second": {"r²SCAN+rVV10": [11.4, 12.6, "at once"], "rev-vdW-DF2": [12.3, "at once", "at once"], "optB88-vdW": [9.5, 11.0, 12.0], "HSE06-D3(BJ)": [10.5, 11.8, 12.7], "ωB97M-V": [11.2, 12.4, "at once"], "spread": [2.8, null, null]}}}, "fastest_reaction_by_r²SCAN+rVV10_at_250_C": {"equation": "O–H* + Ru(tmm)(CO)₃ → O–Ru(CO)₃(tmm·H)*", "doubts": ["Some of these results are doubtful; see the notes after them."], "sort": "addition of the face's O–H to its tmm ligand and its Ru", "lengths_at_its_top_Å": {"O–H, parting": 0.99, "H–C, forming": 1.87, "Ru–O, forming": 2.7}, "bader_charge_of_the_gas's_atoms_at_its_end_e": 0.73, "reaction_energy_eV": {"r²SCAN+rVV10": -0.94, "rev-vdW-DF2": -0.77, "optB88-vdW": -1.09, "HSE06-D3(BJ)": -0.95, "ωB97M-V": -1.05, "spread": "0.32 eV (34%)"}, "vibrations": "calculated", "log10_prefactor_per_second_at_250_C": 13.0, "notes_on_the_results": {"doubts": ["By r²SCAN+rVV10 at 250 °C its product mostly falls back, so its rate rests on the assumed further step, and would be higher if that is quicker.", "Its saddle is very loose, or another motion's.", "Its reaction energy is that of a lower form of the product, to which no way was calculated."]}}, "other_reactions": [{"equation": "Ru(tmm)(CO)₃ → Ru(tmm)(CO)₂* + CO", "r²SCAN+rVV10": {"reaction_energy_with_the_by_product_in_the_gas_eV": 1.17}}]}}, "inhibitor_on_the_clean_surfaces": {"Cu(111)": {"cell": "1.48 nm², 108 atoms before the gas, 3×3 k-points and 540 eV", "doubts": ["Some of these results are doubtful; see the notes after them."], "whole_molecule": {"held_by": "1 bond between its O and the face's Cu", "shortest_distances_Å": {"its O to the face's Cu": 2.02}, "bader_charge_of_the_bound_molecule_e": -0.09, "binding_energy_eV": {"r²SCAN+rVV10": -1.86, "rev-vdW-DF2": -1.43, "optB88-vdW": -1.69, "spread": "0.43 eV (23%)"}, "vibrations": "calculated", "desorption": {"log10_prefactor_per_second_at_250_C": 20.1, "log10_rate_constant_per_second": {"r²SCAN+rVV10": [-1.8, 2.4, 5.3], "rev-vdW-DF2": [3.3, 6.6, 8.7], "optB88-vdW": [0.3, 4.1, 6.7], "spread": [5.1, 4.2, 3.4]}}}, "fastest_reaction_by_r²SCAN+rVV10_at_250_C": {"equation": "OctPO₃H₂ → C₈H₁₈O₃P* + H*, by O–H scission", "doubts": ["Some of these results are doubtful; see the notes after them."], "sort": "scission of its O–H bond", "lengths_at_its_top_Å": {"O–H, parting": 1.39}, "bader_charge_of_the_gas's_atoms_at_its_end_e": -1.04, "vibrations": "calculated", "log10_prefactor_per_second_at_250_C": 13.4, "notes_on_the_results": {"doubts": ["By r²SCAN+rVV10 at 250 °C its H could return within a second, so its rate holds only if that H is carried off.", "On its path the molecule comes near its periodic image, so the values include that contact.", "Its reaction energy is that of a lower form of the product, to which no way was calculated."]}}, "other_reactions": [{"equation": "OctPO₃H₂ → C₈H₁₈O₃P* + H*, by C–H scission", "doubts": ["Some of these results are doubtful; see the notes after them."], "notes_on_the_results": {"doubts": ["On its path the molecule comes near its periodic image, so the values include that contact."]}}], "notes_on_the_results": {"doubts": ["The bound molecule comes within 2.1 Å of its periodic image, so its energy includes that contact."]}}, "SiOCH": {"cell": "2.90 nm², 218 atoms before the gas, 1×1 k-points and 540 eV", "whole_molecule": {"held_by": "1 hydrogen bond between its O and the face's H and 2 hydrogen bonds between its H and the face's O", "shortest_distances_Å": {"its O to the face's H": 1.67, "its H to the face's O": 1.79}, "bader_charge_of_the_bound_molecule_e": 0.0, "binding_energy_eV": {"r²SCAN+rVV10": -1.48, "rev-vdW-DF2": -1.38, "optB88-vdW": -1.74, "HSE06-D3(BJ)": -1.61, "ωB97M-V": -1.52, "spread": "0.36 eV (24%)"}, "vibrations": "calculated", "desorption": {"log10_prefactor_per_second_at_250_C": 20.8, "log10_rate_constant_per_second": {"r²SCAN+rVV10": [4.2, 7.4, 9.6], "rev-vdW-DF2": [5.4, 8.4, 10.4], "optB88-vdW": [1.2, 5.0, 7.5], "HSE06-D3(BJ)": [2.7, 6.1, 8.5], "ωB97M-V": [3.8, 7.1, 9.3], "spread": [4.2, 3.4, 2.9]}}}, "fastest_reaction_by_r²SCAN+rVV10_at_250_C": {"equation": "OH* + OctPO₃H₂ → C₈H₁₈O₃P* + H₂O", "sort": "condensation of its O–H with the face's O–H group", "lengths_at_its_top_Å": {"O–H, parting": 1.61, "Si–O, parting": 2.24, "H–O, forming": 1.0, "Si–O, forming": 1.68}, "reaction_energy_with_the_by_product_in_the_gas_eV": {"r²SCAN+rVV10": -0.49, "rev-vdW-DF2": -0.42, "optB88-vdW": -0.69, "HSE06-D3(BJ)": -0.61, "ωB97M-V": -0.59, "spread": "0.27 eV (55%)"}, "desorption_barrier_of_the_by_product_eV": {"r²SCAN+rVV10": 0.52, "rev-vdW-DF2": 0.45, "optB88-vdW": 0.52, "HSE06-D3(BJ)": 0.47, "ωB97M-V": 0.49, "spread": "0.07 eV (13%)"}, "vibrations": "calculated", "log10_prefactor_per_second_at_250_C": 11.6}, "other_reactions": [{"equation": "OctPO₃H₂ → C₈H₁₈O₃P* + H*, by O–H scission, opening one of the face's Si–O bonds", "doubts": ["Some of these results are doubtful; see the notes after them."], "notes_on_the_results": {"doubts": ["At 250 °C its product mostly falls back.", "Its reaction energy is that of a lower form of the product, to which no way was calculated."]}}]}}, "inhibitor_layers": {"Cu(111)": {"form": "a layer of PC₈H₁₈O₃ from OctPO₃H₂, held by O–Cu bonds (OctPO₃H₂ → PC₈H₁₈O₃* + ½ H₂)", "molecules_in_the_cell": 8, "molecules_per_nm2": 5.4, "height_Å": 13.2, "bonds_to_the_face": {"O–Cu": {"for_each_molecule": 2.2, "mean_Å": 2.08}}, "share_of_the_face_hidden_from_above": 1.0, "widest_opening_from_above_Å": 0.0, "widest_opening_with_one_missing_Å": 0.4, "energy_of_adding_the_first_eV": {"r²SCAN+rVV10": -1.92, "rev-vdW-DF2": -1.31, "optB88-vdW": -1.59, "spread": "0.61 eV (32%)"}, "loss_by_heat": {"equation": "2 PC₈H₁₈O₃* → PC₈H₁₈O₂* + PC₈H₁₇O₃* + HO*", "doubts": ["An acid's layer on a metal may also decompose by C–H scission, which wasn't searched, and so may go far sooner than this.", "Some of these results are doubtful; see the notes after them."], "reaction_energy_eV": {"r²SCAN+rVV10": 2.03, "rev-vdW-DF2": 2.17, "optB88-vdW": 2.22, "spread": "0.19 eV (9%)"}, "vibrations": "calculated and estimated", "log10_rate_of_crossing_its_top_per_molecule_per_second": {"r²SCAN+rVV10": [-17.4, -11.5, -7.5], "rev-vdW-DF2": [-17.2, -11.3, -7.4], "optB88-vdW": [-18.2, -12.2, -8.1], "spread": [1.0, 0.9, 0.7]}, "notes_on_the_results": {"doubts": ["By r²SCAN+rVV10 at 250 °C its product mostly falls back, so its rate of crossing is an upper limit on its decomposing by this path.", "In 2 PC₈H₁₈O₃* → PC₈H₁₈O₂* + PC₈H₁₇O₃* + HO* nothing was followed to the gas. Its products lie where the path ended, which may be far above their lowest places. So the molecule may decompose nearly as fast as it crosses that top.", "At the top of C₈H₁₈O₃P* → C₈H₁₇* + HO₃P* one of the face's Cu atoms is pulled 2.3 Å out of it. The top's energy includes that, so it isn't the reaction's on a flat face."]}}, "loss_by_H₂": {"equation": "C₈H₁₈O₃P* + H₂ → OctPO₃H₂ + H*", "doubts": ["Some of these results are doubtful; see the notes after them."], "reaction_energy_with_the_by_product_in_the_gas_eV": {"r²SCAN+rVV10": 1.65, "rev-vdW-DF2": 1.17, "optB88-vdW": 1.86, "spread": "0.69 eV (42%)"}, "vibrations": "calculated", "log10_rate_per_molecule_per_second": {"r²SCAN+rVV10": [-7.5, -5.2, -3.8], "rev-vdW-DF2": [-8.0, -5.8, -4.3], "optB88-vdW": [-9.6, -6.5, -4.9], "spread": [2.1, 1.3, 1.1]}, "notes_on_the_results": {"doubts": ["This is of H₂'s binding. No bound state of the whole molecule was found.", "The layer is crowded, in that its weakest molecule gains 0.4 eV less than a lone one in r²SCAN+rVV10. Any one molecule's loss can relieve that, so a fast loss may only thin the layer."]}}}, "SiOCH": {"form": "a layer of PC₈H₁₈O₃ from OctPO₃H₂, held by O–Si bonds, in place of some of the face's OH (OctPO₃H₂ + OH* → PC₈H₁₈O₃* + H₂O)", "doubts": ["Some of these results are doubtful; see the notes after them."], "molecules_in_the_cell": 1, "molecules_per_nm2": 0.7, "height_Å": 3.7, "bonds_to_the_face": {"O–Si": {"for_each_molecule": 1.0, "mean_Å": 1.63}}, "share_of_the_face_hidden_from_above": 0.41, "widest_opening_from_above_Å": 6.8, "face's_protons_left_in_the_cell": {"O–H": 1}, "energy_of_adding_the_first_eV": {"r²SCAN+rVV10": -0.68, "rev-vdW-DF2": -0.6, "optB88-vdW": -0.91, "HSE06-D3(BJ)": -0.8, "ωB97M-V": -0.79, "spread": "0.31 eV (46%)"}, "loss_by_H₂": {"equation": "C₈H₁₈O₃P* + H₂ → OctPO₃H₂ + H*", "doubts": ["Some of these results are doubtful; see the notes after them."], "reaction_energy_with_the_by_product_in_the_gas_eV": {"r²SCAN+rVV10": 1.77, "rev-vdW-DF2": 1.59, "optB88-vdW": 1.95, "HSE06-D3(BJ)": 1.75, "ωB97M-V": 1.81, "spread": "0.36 eV (20%)"}, "vibrations": "calculated", "log10_rate_per_molecule_per_second": {"r²SCAN+rVV10": [-13.8, -10.5, -8.2], "rev-vdW-DF2": [-13.2, -9.9, -7.7], "optB88-vdW": [-14.1, -10.7, -8.4], "HSE06-D3(BJ)": [-12.9, -9.7, -7.5], "ωB97M-V": [-15.4, -11.8, -9.3], "spread": [2.5, 2.1, 1.8]}, "notes_on_the_results": {"doubts": ["On its path the molecule comes near its periodic image, so the values include that contact."]}}, "notes_on_the_results": {"doubts": ["The layer that we call full hides 41% of the face, not counting the face's own groups, and has an opening 6.8 Å wide. Molecules in another form might fill that."]}}}, "precursor_on_a_full_layer": {"Cu(111)": {"cell": "1.48 nm², with 348 atoms in the slab and its layer, 2×2 k-points and a cutoff of 540 eV", "not_searched": ["The clean face's reaction Ru(tmm)(CO)₃ → C₇H₅O₃Ru* + H*, by C–H scission wasn't searched here."], "whole_molecule": {"held_by": "no bond or hydrogen bond, going by distances", "shortest_distances_Å": {"its O to an inhibitor's H": 2.58}, "height_of_its_Ru_above_the_undisturbed_layer's_highest_heavy_atom_Å": 3.7, "bader_charge_of_the_bound_molecule_e": -0.01, "binding_energy_eV": {"r²SCAN+rVV10": -0.34, "rev-vdW-DF2": -0.27, "optB88-vdW": -0.44, "spread": "0.17 eV (50%)"}, "vibrations": "estimated", "desorption": {"log10_rate_constant_per_second": {"r²SCAN+rVV10": ["at once", "at once", "at once"], "rev-vdW-DF2": ["at once", "at once", "at once"], "optB88-vdW": ["at once", "at once", "at once"]}}}}, "SiOCH": {"cell": "1.45 nm², with 137 atoms in the slab and its layer, 1×1 k-points and a cutoff of 540 eV", "whole_molecule": {"held_by": "no bond or hydrogen bond, going by distances", "shortest_distances_Å": {"its H to the face's Si": 2.95}, "height_of_its_Ru_above_the_undisturbed_layer's_highest_heavy_atom_Å": -0.5, "bader_charge_of_the_bound_molecule_e": -0.01, "binding_energy_eV": {"r²SCAN+rVV10": -0.64, "rev-vdW-DF2": -0.57, "optB88-vdW": -0.88, "HSE06-D3(BJ)": -0.72, "ωB97M-V": -0.7, "spread": "0.31 eV (48%)"}, "vibrations": "estimated", "desorption": {"log10_prefactor_per_second_at_250_C": 17.6, "log10_rate_constant_per_second": {"r²SCAN+rVV10": [11.3, 12.5, "at once"], "rev-vdW-DF2": [12.1, "at once", "at once"], "optB88-vdW": [8.4, 10.2, 11.4], "HSE06-D3(BJ)": [10.3, 11.7, 12.6], "ωB97M-V": [10.6, 11.9, 12.8], "spread": [3.7, null, null]}}}, "other_reactions": [{"equation": "O–H* + Ru(tmm)(CO)₃ → O–Ru(CO)₃(tmm·H)*", "notes_on_the_results": {"doubts": ["At 250 °C its product mostly falls back."]}}]}}, "precursor_on_a_layer_with_one_molecule_missing": {"Cu(111)": {"cell": "1.48 nm², with 318 atoms in the slab and its layer, 2×2 k-points and a cutoff of 540 eV", "not_searched": ["The clean face's reaction Ru(tmm)(CO)₃ → C₇H₅O₃Ru* + H*, by C–H scission wasn't searched here."], "whole_molecule": {"held_by": "no bond or hydrogen bond, going by distances", "shortest_distances_Å": {"its H to an inhibitor's H": 2.3}, "height_of_its_Ru_above_the_undisturbed_layer's_highest_heavy_atom_Å": 3.0, "bader_charge_of_the_bound_molecule_e": -0.01, "binding_energy_eV": {"r²SCAN+rVV10": -0.37, "rev-vdW-DF2": -0.33, "optB88-vdW": -0.52, "spread": "0.19 eV (51%)"}, "vibrations": "estimated", "desorption": {"log10_rate_constant_per_second": {"r²SCAN+rVV10": ["at once", "at once", "at once"], "rev-vdW-DF2": ["at once", "at once", "at once"], "optB88-vdW": [12.7, "at once", "at once"]}}}, "notes_on_the_results": {"doubts": ["The search met a form of the layer that lies 0.40 eV below the one that it was given, and its energies count from that."]}}, "SiOCH": "The cell holds one molecule, so this is the clean surface."}, "comparison": {"about": "These are calculated steps on ideal slabs, and no forecast of whether or where a film grows, even where the methods agree. A rule that we built on such steps called 22 of 50 published cases of selective deposition rightly (44%), where always saying “no selectivity” gets 25. What follows comes from the same states as the rates above. The precursor's uptake is how often an empty site gains it for at least a second. Where the bound molecule stays that long, every collision is assumed to count, less any that a calculated saddle before that state turns back. Otherwise it's the collisions times the chance of its likeliest reaction that leaves its central atom there. It has a range where a product can fall back or carry that atom off, or where the whole molecule, if it ignored its neighbours, would fill most sites but leaves within a second, as the further step that uses that state up takes a second or no time. Where r²SCAN+rVV10 has a by-product leave within that second, its calculated exit is the further step, and gives no range. By our own criterion the inhibitor stays where a lone molecule takes the layer's form within 100 s at 100 Pa, and then can't return to the gas within a second. A form that loses an H to a metal, or an acidic one to a bare metallic nitride's N or a metal's adsorbed O (whose hop to the metal is assumed), stays instead unless it's over 0.2 eV uphill in free energy, with that H adsorbed or gone as H₂ at 0.1 Pa, and always where we lack the H's energy. The layer is then taken to be complete, unless heat removes one of its molecules, or takes one over the top of a scission on a metal (other than a β hydrogen's), within a second, which may only thin it, and the precursor then has no rate. Nor has it where a form that wouldn't last crosses such a top, or loses one of two fragments other than H, sooner than it returns to the gas. Otherwise, where no form stays the surface is taken to be clean, though a few molecules may still break there, and where only another form does, whose layer wasn't calculated, the precursor has no rate. A layer is full by our own cut-off on what a further molecule gains, and a missing molecule's site is as it was before the inhibitor came. Further bonds, cross-links and reactions of a molecule's leftover ligands are left out, and only a few sorts of loss were searched. A form that has given off a by-product is assumed not to return, though on a hydroxylated oxide it might, by taking a neighbouring OH's proton.", "the_inhibitor's_fate": {"Cu(111)": {"note": "These leave out a possible way of decomposing, which wasn't searched.", "r²SCAN+rVV10": ["stays", "stays", "stays"], "rev-vdW-DF2": ["stays", "stays", "stays"], "optB88-vdW": ["stays", "stays", "stays"]}, "SiOCH": {"note": "These leave out its decomposition, which has no calculated rate.", "r²SCAN+rVV10": ["stays", "stays", "stays"], "rev-vdW-DF2": ["stays", "stays", "stays"], "optB88-vdW": ["stays", "stays", "stays"], "HSE06-D3(BJ)": ["stays", "stays", "stays"], "ωB97M-V": ["stays", "stays", "stays"]}}, "log10_of_the_precursor's_uptake_on_Cu(111)_over_that_on_SiOCH": {"without the inhibitor": {"r²SCAN+rVV10": [10.9, "8.8 to 10.2", "5.8 to 11.0"], "rev-vdW-DF2": [6.0, "2.7 to 7.3", "0.8 to 8.3"], "optB88-vdW": ["3.1 to 5.0", "0.7 to 5.3", "-1.4 to 6.6"], "spread": [7.8, 8.1, 7.2]}}, "at_250_C": {"the inhibitor": "By r²SCAN+rVV10, on Cu(111) the inhibitor stays, and on SiOCH it stays. On Cu(111) the layer may decompose far sooner than calculated, by a scission that wasn't searched. On SiOCH the layer that we call full hides only 41% of the face, not counting any groups of the face's own. On SiOCH no rate is given for the layer's loss by heat.", "without the inhibitor": "By r²SCAN+rVV10, on Cu(111) the precursor is taken up by reacting (Ru(tmm)(CO)₃ → Ru(tmm)(CO)₂* + CO*), at very roughly 10^3 s⁻¹, or at about 10^4 s⁻¹ if the product of another path (Ru(tmm)(CO)₃ → Ru(CO)₃* + tmm*), which can fall back, is used up at once. On Cu(111) the top is approximate, so the rate is rough. On SiOCH the precursor is taken up by reacting (O–H* + Ru(tmm)(CO)₃ → O–Ru(CO)₃(tmm·H)*), at about 10^-6 s⁻¹. On SiOCH that reaction may have an easier way than the one that is given, so the rate may be too low. Its calculated uptake is at least tenfold faster on Cu(111) by r²SCAN+rVV10 and rev-vdW-DF2, but left undecided between the two by optB88-vdW."}}, "run_times": {"about": "Measured hours of all the calculations that this pair draws on, most of which other records share. A card is a GPU.", "programs": ["dft", "dft", "PET-MAD-S 1.6.0", "dft-python", "simple-dftd3 1.7"], "r²SCAN+rVV10": {"core_hours": 4344.01, "card_hours": 0.31}, "rev-vdW-DF2": {"core_hours": 525.26}, "optB88-vdW": {"core_hours": 591.08}, "HSE06-D3(BJ)": {"core_hours": 99.76, "card_hours": 0.05}, "ωB97M-V": {"core_hours": 369.51, "card_hours": 0.1}, "searches, and other runs": {"core_hours": 1719.16, "card_hours": 0.3}}}